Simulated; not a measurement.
{"formula": "Zr2CuGeSi3", "space_group": "Cmcm", "property": "relaxed structure and formation energy", "method": {"name": "r²SCAN", "program": "dft", "known_error": "On alloys and other crystals with few anions or none in our tests, it missed measured formation enthalpies by 0.05 eV per atom and volumes by 1.5% on average. Its competing phases and elements may have used any of our builds. Put on one zero, their energies agreed within 0.13 meV per atom in nine of ten, but about one magnetic run in fifty ended in another state."}, "notes": ["A learned potential took the relaxation's first steps, and DFT finished it. No distortion of lower symmetry was looked for, except any that an order of spins or orbitals brings, so the crystal may be unstable against one.", "The hull is built from a list of measured and predicted phases of these elements, in the same method. Most of those were relaxed by a learned potential and then loosely by DFT, which in a few left the potential's cell as it was.", "In our tests the cohesive energies of 22 transition metals missed by 0.4 eV per atom on average, and a compound carries its elements' errors in proportion.", "The states at the Fermi level are averaged over about 0.1 eV.", "A label such as Zr1 counts that element's sites, in the structure's order.", "Our list of phases has no other structure of this formula, so none was compared."], "values": {"formation_energy_eV_per_atom": -0.587, "energy_above_hull_meV_per_atom": 14, "cohesive_energy_eV_per_atom": 5.32, "band_gap_eV": 0.0, "states_at_fermi_level_per_eV_per_atom": 0.27, "unenhanced_sommerfeld_coefficient_mJ_per_K2_per_mol_of_atoms": 0.63, "density_g_per_cm3": 5.86, "volume_Å3_per_atom": 16.3, "magnetic_order": "none", "dimensions_of_bonding": 3, "is_polar": false, "nearest_neighbours_Å": {"Cu–Si": 2.38, "Si–Si": 2.41, "Ge–Si": 2.62, "Zr–Si": 2.74}, "neighbours": {"Zr1": "8 Si (4 at 2.74, 2 at 2.87 and 2 at 2.97 Å), 2 Ge at 2.87 Å and 6 Zr (2 at 3.61, 2 at 3.70 and 2 at 3.72 Å)", "Zr2": "6 Si (4 at 2.78 and 2 at 2.84 Å), 2 Ge at 2.84 Å and 4 Cu at 3.03 Å [distorted cuboctahedron]", "Cu": "4 Si at 2.38 Å, 4 Cu at 2.62 Å and 4 Zr at 3.03 Å [cuboctahedron]", "Ge": "4 Si at 2.62 Å and 4 Zr (2 at 2.84 and 2 at 2.87 Å)", "Si1": "4 Cu at 2.38 Å and 4 Zr at 2.78 Å", "Si2": "2 Si at 2.41 Å (100° apart) and 6 Zr (4 at 2.74 and 2 at 2.97 Å)", "Si3": "4 Ge at 2.62 Å and 4 Zr (2 at 2.84 and 2 at 2.87 Å)"}, "shortest_distances_of_other_pairs_Å": {"Ge–Ge": 3.7}, "lowest_mixture_of_other_formulas": [{"formula": "Zr3Cu4Si6", "space_group": "I4/mmm", "share_of_atoms": 0.464, "formation_energy_eV_per_atom": -0.538, "structure_is_from": "the Materials Project"}, {"formula": "ZrSi", "space_group": "Cmcm", "share_of_atoms": 0.286, "formation_energy_eV_per_atom": -0.98, "structure_is_from": "the Materials Project"}, {"formula": "Ge", "share_of_atoms": 0.143}, {"formula": "ZrSi2", "space_group": "Cmcm", "share_of_atoms": 0.107, "formation_energy_eV_per_atom": -0.658, "structure_is_from": "the Materials Project"}], "energy_above_that_mixture_meV_per_atom": 14}, "structure": {"cell": {"a": 3.72, "b": 33.154, "c": 3.701}, "sites": [["Zr", "4c", 0, 0.0467, 0.25], ["Zr", "4c", 0, 0.3223, 0.25], ["Cu", "4c", 0, 0.75, 0.25], ["Ge", "4c", 0, 0.6127, 0.25], ["Si", "4c", 0, 0.205, 0.25], ["Si", "4c", 0, 0.4768, 0.25], ["Si", "4c", 0, 0.887, 0.25]], "relaxed_in": "r²SCAN", "before_relaxation": {"source": "a calculated one, made by putting other elements into a structure from the Materials Project or the Crystallography Open Database and relaxing it with the learned potential PET-OMat", "space_group": "Cmcm", "cell": {"a": 3.755, "b": 32.868, "c": 3.72}, "sites": [["Zr", "4c", 0, 0.0462, 0.25], ["Zr", "4c", 0, 0.3225, 0.25], ["Cu", "4c", 0, 0.7499, 0.25], ["Ge", "4c", 0, 0.6123, 0.25], ["Si", "4c", 0, 0.203, 0.25], ["Si", "4c", 0, 0.4763, 0.25], ["Si", "4c", 0, 0.8877, 0.25]]}}, "notes_on_the_results": {"notes": ["The formation energy is relative to ω-Zr (lower in r²SCAN than its usual form), fcc Cu, diamond Ge and diamond Si.", "No lower state came from starting with parallel spins."]}, "run_times": {"relaxation_and_ground_state": ["The learned potential PET-MAD, first guess at the structure, which DFT may not use (14 atoms): 13 s on 4 vCPUs (Intel Xeon).", "r²SCAN single point, 2 runs (14 atoms): 12 s (160 k-points, light settings) and 21 s (42 k-points, spin-polarised) on 4 vCPUs (AMD EPYC).", "r²SCAN single point, 3 runs (14 atoms): from 7 s (160 k-points, spin-polarised, light settings) to 12 s (400 k-points) on 16 vCPUs (AMD EPYC), summing to 27 s.", "r²SCAN relaxation, 2 runs (14 atoms): 12 s (180 k-points, 5 steps) and 20 s (400 k-points, 4 steps) on 16 vCPUs (AMD EPYC).", "r²SCAN single point with band energies (14 atoms, 216 k-points, bands at 189 k-points): 17 s on 16 vCPUs (AMD EPYC).", "Together these used 23 vCPU-minutes."]}}